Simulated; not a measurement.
{"formula": "Hf3Zr3VBi2", "space_group": "P-62m", "property": "magnetic moments under pressure", "method": {"name": "r²SCAN, from cells of slightly less and more volume with the shape and atoms relaxed, at 0 K", "program": "dft", "known_error": "In our tests of r²SCAN on three strongly magnetic metals, the net moment's fall with pressure was within 12% of the measured one in two of them, but three times too small in YFe₂, and in 29 crystals whose d ln m/d ln V was 1 or more, another meta-GGA found no magnetic order in half, and typically differed by a factor of two in the rest."}, "notes": ["The values leave out spin–orbit coupling.", "The remaining notes are on the crystal's structure and ground state.", "r²SCAN can give a metal moments that are too large, or that the real one lacks, and can choose the wrong order."], "values": {"log_moment_slope_with_log_volume": 4.02, "hydrostatic_bulk_modulus_GPa": 102}, "structure": {"cell": {"a": 7.796, "c": 3.839}, "sites": [["Hf", "3f", 0.2346, 0, 0], ["Zr", "3g", 0.6093, 0, 0.5], ["V", "1b", 0, 0, 0.5], ["Bi", "2c", "1/3", "2/3", 0]], "relaxed_in": "r²SCAN", "starting_structure": "a calculated one from the Open Quantum Materials Database"}, "ground_state": {"method": "r²SCAN", "program": "dft", "energy_above_hull_meV_per_atom": 0, "magnetic_order": "ferromagnetic"}, "notes_on_the_results": {"notes": ["With 2% less and more volume (steps of 0.02 in ln V), and the shape and atoms relaxed, in the same magnetic order, the pressure changes by +2.13 and −1.94 GPa, which is a bulk modulus of 102 GPa. Each 1% of volume changes a by 0.25% and c by 0.50%.", "The integral of the spin density's size, which is 0.18 μB per atom, changes by −7.66% when squeezed and by +8.42% when stretched, so d ln m/d ln V is 4.02. The net moment changes by −0.040 and +0.043 μB per formula unit."]}, "run_times": {"this_property": ["r²SCAN relaxation in a fixed cell, 7 runs (9 atoms, 637 k-points, spin-polarised): from 28 s (1 step) to 63 s (2 steps) on 16 vCPUs (AMD EPYC), summing to 4.7 min."]}}